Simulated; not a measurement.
{"formula": "C18H10FeN6Pd", "space_group": "Pnnm", "property": "effective masses", "method": {"name": "r²SCAN+rVV10 without spin–orbit coupling or phonons, as the bare bands' conductivity masses, averaged over each edge's carriers at 300 K", "program": "The DFT code and BoltzTraP2 26.3.1"}, "notes": ["The layers lie in the ac plane.", "A carrier's mass is the harmonic mean over directions.", "The distance to the next band is the least at one k-point, among the states within 0.1 eV of the edge.", "Values are capped at 50 mₑ. A heavier mass is only rough, and the interpolation's noise can make it far too light.", "Coordinates of k are in the reciprocal axes of the conventional cell.", "The remaining notes are on the crystal's structure and ground state.", "The gap in r²SCAN+rVV10 is typically 20 to 30% too narrow, by our tests."], "caution": "Some of these results are doubtful; see the notes after them.", "values": {"electron_mass_mₑ": 2.6, "electron_masses_by_direction_mₑ": {"along b": 1.5, "along c": 3.8, "along a": 4.7}, "electron_mass_within_layers_mₑ": 4.2, "electron_density_of_states_mass_mₑ": 3.3, "effective_density_of_conduction_states_at_300_K_per_cm3": 1.5e+20, "conduction_bottom_at": "Γ", "distance_to_the_next_conduction_band_eV": 0.0, "hole_mass_mₑ": 4.0, "hole_masses_by_direction_mₑ": {"along c": 2.5, "along a": 2.9, "along b": "over 50"}, "hole_mass_within_layers_mₑ": 2.7, "hole_density_of_states_mass_mₑ": 5.5, "effective_density_of_valence_states_at_300_K_per_cm3": 3.2e+20, "valence_top_at": "zone-boundary point k = (0.5, 0, 0.5)", "distance_to_the_next_valence_band_eV": 0.0}, "structure": {"cell": {"a": 7.077, "b": 16.955, "c": 7.066}, "sites": [["Fe", "2a", 0, 0, 0], ["Pd", "2c", 0, 0.5, 0], ["C", "4g", 0.0622, 0.2486, 0], ["C", "4g", 0.0915, 0.167, 0], ["C", "4g", 0.1243, 0.7236, 0], ["C", "4g", 0.2176, 0.3014, 0], ["C", "4g", 0.2289, 0.8577, 0], ["C", "4g", 0.27, 0.7779, 0], ["C", "4g", 0.3451, 0.3487, 0], ["C", "8h", 0.1961, 0.5124, 0.1967], ["N", "4g", 0.0508, 0.8851, 0], ["N", "8h", 0.186, 0.0129, 0.1893], ["H", "4g", 0.1512, 0.6607, 0], ["H", "4g", 0.2329, 0.1428, 0], ["H", "4g", 0.3394, 0.9017, 0], ["H", "4g", 0.4161, 0.759, 0], ["H", "4g", 0.4553, 0.3916, 0]], "relaxed_in": "r²SCAN+rVV10", "starting_structure": "a measured one from the Crystallography Open Database"}, "ground_state": {"method": "r²SCAN+rVV10", "program": "dft", "energy_above_hull_meV_per_atom": 350, "magnetic_order": "none"}, "notes_on_the_results": {"notes": ["Holes, whose edge lies at the zone-boundary point k = (0.5, 0, 0.5): 2.51 mₑ along c, 2.86 along a and over 340 along b, with a harmonic mean of 4.00. Within the layers the mass runs from 2.51 mₑ along c to 2.86 along a, with a harmonic mean of 2.68. Their density-of-states mass, with all bands and valleys, is 5.45 mₑ. Two bands meet at the edge, to within 5 meV.", "HSE06 puts the valence top at zone-boundary point k = (0.5, 0.5, 0.5), so the holes' masses may differ from these.", "The remaining notes are on the crystal's structure and ground state.", "Its volume ends 12% smaller than in the measured structure from which it began. The calculation leaves out thermal and zero-point expansion.", "An atom of Fe has a shortest bond of 1.89 Å, against 2.04 in the starting structure. So it may have ended in a lower spin state than the real crystal's, and then the structure, moments and gap aren't the real one's.", "The crystal's relaxation began in space group P2_12_12 with 72 atoms in the primitive cell, and ended within 0.03 Å of the higher symmetry of space group Pnnm."], "on_the_method": {"known_error": "We have no test on bands as narrow as its holes', whose masses depend strongly on the functional, and whose real carriers often hop as small polarons."}}, "run_times": {"this_property": ["r²SCAN+rVV10 single point with band energies, 7 runs (72 atoms, 12 k-points): from 12 s (bands at 2 k-points) to 3.9 min (bands at 320 k-points) on 16 vCPUs (AMD EPYC), summing to 13 min.", "BoltzTraP2, band interpolation and Boltzmann transport (72 atoms, 11 bands, 404 irreducible k-points): 9 s on 4 vCPUs (Intel Xeon).", "Together these used 3.5 vCPU-hours."]}}